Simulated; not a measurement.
{"formula": "Cd2SnSiAs4", "space_group": "I-4", "property": "point defect", "of": {"defect": "In on Cd's site", "site": ["Cd", "2a", 0, 0, 0]}, "method": {"name": "r²SCAN+rVV10 supercell at one k-point, searched from several starting structures in PBEsol, corrected for its size, and set against HSE06's band edges", "program": "VASP 6.6.1, with our DFT code for the band edges and the permittivity, and pydefect 0.10.1 for the correction", "known_error": "Twenty donors' levels were 0.15 eV from measured ones on average, but the seven deeper than 0.1 eV were 0.4 off and the worst 1.4; formation energies were 0.5 eV off for Schottky and Frenkel pairs, nearly all in halides, and a like calculation of neutral oxygen vacancies was 0.8 eV off."}, "notes": ["Only the nearest neighbours are listed, so longer bonds may be left out."], "caution": "Some of these results are doubtful; see the notes after them.", "values": {"host_band_gap_eV": 0.91, "stable_charges": [1, 0], "transition_levels": [{"charges": "+1/0", "above_valence_band_eV": 0.91, "below_conduction_band_eV": 0.0, "kind": "shallow donor"}], "formation_energy_with_fermi_level_at_valence_band_top_eV": {"+1": -0.48, "0": 0.43}, "formation_energy_with_fermi_level_in_mid_gap_eV": -0.02, "growth_for_these_energies": {"favours_the_defect": "most", "chemical_potentials_from_elements_at_0_K_eV": {"In": -0.55, "Cd": -0.36}, "in_equilibrium_with": ["solid CdSnAs₂ from the Materials Project", "solid InAs from the Materials Project", "solid SiAs (structure by analogy)"]}}, "structure": {"cell": {"a": 6, "c": 11.447}, "sites": [["Cd", "2a", 0, 0, 0], ["Cd", "2c", 0, 0.5, 0.25], ["Sn", "2b", 0, 0, 0.5], ["Si", "2d", 0, 0.5, 0.75], ["As", "8g", 0.2279, 0.2697, 0.6333]], "relaxed_in": "r²SCAN+rVV10", "starting_structure": "a calculated one, made by putting other elements into a structure from the Materials Project or the Crystallography Open Database and relaxing it with the learned potential PET-OMat"}, "ground_state": {"method": "r²SCAN+rVV10", "program": "our DFT code", "energy_above_hull_meV_per_atom": 2, "magnetic_order": "none"}, "notes_on_the_results": {"notes": ["Charges from +1 to −1 were calculated, in a supercell of 48 atoms whose images lie 11.1 Å apart. There, at one mean-value k-point, away from Γ, VASP relaxed ten defect structures with PBEsol, and then, with r²SCAN+rVV10, the best at each charge that the defect held. A relaxation stops, often at its first step in the second functional, once it is predicted to gain under 4 meV more in the first or 8 meV in the second, and that gain is counted. One that runs out of steps may have up to 50 meV left. The size correction (after Kumagai and Oba) uses a static permittivity of 15.1 to 15.3 by axis. Of two sites it is on the one that is lowest at a charge of +1, by 0.06 eV in PBEsol. Its other charges were started only there, and on another site its levels may differ.", "Aligned by the mean electrostatic potential, HSE06's valence-band top lies 0.16 eV below r²SCAN+rVV10's, and its conduction-band bottom 0.18 eV above r²SCAN+rVV10's, whose gap is 0.57 eV with the supercell's settings. These values leave out spin–orbit coupling, which narrows the ground state's gap by 0.07 eV. Unless it is said below, a deep level stays put while those edges move, so its depth changes by that edge's shift.", "The level (+1/0) is shallow: no deeper state of its electron was found by a search that began in PBEsol, and a hydrogen-like model with a calculated band mass of 0.073 free-electron masses binds it by under 0.01 eV.", "At a charge of +1, it has 4 As at 2.63 Å, where Cd had 4 As at 2.63 Å.", "These energies put the crystal 2 meV per atom above its competing phases of other formulas, which is within the functional's error, so it is taken as level with them, which narrows the chemical potentials' range or fixes them.", "With the Fermi level at the valence-band top, the formation energy is 2.84 eV at a charge of −1. By these runs that charge is never stable, and in a larger cell the defect may not keep it.", "With the Fermi level less than 0.48 eV above the valence-band top its energy is below zero, so it would form until it had pushed the Fermi level back.", "The remaining notes are on the crystal's structure and ground state.", "At its size, the gap in r²SCAN+rVV10 is typically 20 to 40% too narrow, by our tests, and can be under half the real one."]}, "run_times": {"this_property": ["Our DFT code, r²SCAN single point, 2 runs (8 atoms): 10 s (4×4×4 k-mesh) and 17 s (200 k-points) on 4 vCPUs (AMD EPYC).", "Our DFT code, r²SCAN single point with band energies, 3 runs (8 atoms, 5×5×5 k-mesh): from 9 s (bands at 4 k-points) to 34 s (bands at 97 k-points) on 4 vCPUs (AMD EPYC), summing to 54 s.", "Our DFT code, HSE06 single point with band energies (8 atoms, 75 k-points, bands at 3 k-points): 76 s on 16 vCPUs (AMD EPYC).", "Our DFT code, r²SCAN DFPT Γ-point phonons, permittivity and Born charges with their ground state (8 atoms, 200 k-points, further k-points of its own for the field's response): 2.5 min on 16 vCPUs (AMD EPYC).", "pydefect, finite-size charge corrections, 10 runs: 2 to 3 s each on 4 vCPUs (AMD EPYC), summing to 21 s.", "Its runs, timed or not, include those on the perfect crystal, and any on an element, but not those behind its hull of competing phases."]}}